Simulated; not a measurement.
{"formula": "WS2", "space_group": "P6_3/mmc", "property": "a dopant's or impurity's charge states, levels and formation energy", "of": {"defect": "In on W's site"}, "series": ["Guests on W's site in WS2 (P6_3/mmc)", "In on W's site in different crystals"], "results": {"r²SCAN+rVV10": {"method": {"name": "r²SCAN+rVV10 supercell at one k-point, searched from several starting structures in PBEsol, corrected for its size, and set against HSE06's band edges, with the energies of the states that are stable or nearly so from a larger supercell of 114 atoms at four k-points", "program": "VASP 6.6.1 for the supercells and the alignment of the band edges, and our DFT code for the host's permittivities, gap in HSE06 and competing phases, with our own scripts for the search, the relaxations and the size correction", "known_error": "As it's run here, 23 levels of single acceptors were 0.20 eV from measured ones on average, or 48% of their mean depth, and mostly too deep. It gave no value for 1 more, which may be the harder ones. The tests of the method as it's run here weren't blind: the calculation, and our rules for which values count, were refined after results on those cases had been seen, though nothing was fitted to them. With earlier builds and no larger supercell, a blind test missed our pass mark on 15 acceptors, whose depths were 0.20 eV from measured ones on average (75% of the mean depth), and mostly too large. Formation energies were checked only for 8 interstitial 3d metals in Si, and were 0.43 eV (16%) from measured ones on average, and mostly too low.", "formation_energies": "They are VASP's, all lowered by 0.03 eV, which is our DFT code's difference from it on single points at a charge of −1, each with its own elements. That is because VASP's PAW files here are lighter."}, "values": {"host_band_gap_in_HSE06_eV": 1.58, "stable_charges": [0, -1, -2, -3], "transition_levels": [{"charges": "0/-1", "above_valence_band_eV": 0.42, "below_conduction_band_eV": 1.16}, {"charges": "-1/-2", "above_valence_band_eV": 0.99, "below_conduction_band_eV": 0.59}, {"charges": "-2/-3", "above_valence_band_eV": 1.46, "below_conduction_band_eV": 0.12}], "formation_energy_with_fermi_level_at_valence_band_top_eV": {"+1": 4.41, "0": 4.2, "-1": 4.62, "-2": 5.61, "-3": 7.07}, "formation_energy_with_fermi_level_in_mid_gap_eV": 3.83, "growth_for_these_energies": {"favours_the_defect": "most", "chemical_potentials_from_elements_at_0_K_eV": {"In": -1.93, "W": -2.74}, "in_equilibrium_with": ["elemental S", "solid In₂S₃ from the Materials Project"]}, "unpaired_electrons": {"0": 1, "-1": null, "-2": 1, "-3": 0}, "capture_of_a_carrier": {"check_of_the_relaxation_energy": {"method": "r²SCAN+rVV10 in VASP, on its own structures, corrected for each cell's size", "in_the_first_supercell_at_one_k_point_eV": 0.05, "in_114_atoms_with_four_k_points_eV": 0.02}, "charge_before": 0, "captures": "electron", "zero_phonon_line_eV": 1.16, "relaxation_energy_eV": 0.05, "mean_phonon_energy_meV": null, "huang_rhys_factor": null, "classical_barrier_to_nonradiative_capture_eV": null, "emission_peak_if_radiative_eV": 1.1, "emission_width_at_300_K_eV": 0.12}}, "bader_charges": {"method": "Bader's partition of r²SCAN+rVV10's density in our DFT code, on VASP's structures and spins, in units of e. They are usually much smaller than formal charges.", "by_the_cell's_charge": {"0": {"guest": 1.36, "atom_that_it_replaces": 1.46, "nearest_neighbours": [{"element": "S", "count": 6, "mean_charge": -0.76, "in_the_perfect_crystal": -0.73}]}, "−1": {"guest": 1.38, "atom_that_it_replaces": 1.46, "nearest_neighbours": [{"element": "S", "count": 6, "mean_charge": -0.8, "in_the_perfect_crystal": -0.73}]}, "−2": {"guest": 1.39, "atom_that_it_replaces": 1.46, "nearest_neighbours": [{"element": "S", "count": 6, "mean_charge": -0.83, "in_the_perfect_crystal": -0.73}]}, "−3": {"guest": 1.4, "atom_that_it_replaces": 1.46, "nearest_neighbours": [{"element": "S", "count": 6, "mean_charge": -0.86, "in_the_perfect_crystal": -0.73}]}}}, "second_code": {"method": "Our DFT code repeated the stable states in r²SCAN+rVV10 as single points on VASP's structures and spins, with its own PAW files and its own energies of the elements. It then searched each for a lower electronic state, with the spin free and the atoms held. The structures, the band edges, any change in a larger supercell and any hydrogen-like estimate are taken from the first calculation, so those aren't checked.", "levels_above_valence_band": {"(0/−1)": {"VASP_eV": 0.42, "dft_eV": 0.41, "difference_as_percent_of_the_gap": -0.8}, "(−1/−2)": {"VASP_eV": 0.99, "dft_eV": 0.97, "difference_as_percent_of_the_gap": -0.9}, "(−2/−3)": {"VASP_eV": 1.46, "dft_eV": 1.44, "difference_as_percent_of_the_gap": -1.3}}, "formation_energy_from_the_elements_in_mid_gap": {"VASP_eV": 4.67, "dft_eV": 4.64, "difference_as_percent": -0.7}, "search_by_charge": {"0": "It found no state more than 0.05 eV lower.", "−1": "It found no state more than 0.05 eV lower.", "−2": "It found no state more than 0.05 eV lower.", "−3": "It found no state more than 0.05 eV lower."}}, "g0w0": {"method": "Our DFT code ran G₀W₀ from r²SCAN, without spin–orbit coupling, on the host's own cell, with a k-mesh of 5×5×2, and on the defect's closed shells, with the supercell's 54 sites and one k-point. A closed shell's quasiparticle gives the level with the atoms held, and our own code corrects that for the cell's size, taking its charge as a point. It also adds the change that treating the layers as dielectric slabs makes to r²SCAN+rVV10's level in that cell. VASP's energy of the relaxation that follows is added where an electron leaves, and subtracted where one arrives. A level that takes several electrons at once is the mean of its steps. These levels weren't converged in the cell's size or checked against measurements, and a d or f level can depend strongly on the functional from which G₀W₀ starts.", "host's_gap_eV": 1.58, "levels": {"(0/−1)": {"r²SCAN+rVV10's_level_as_percent_of_HSE06's_gap": 27, "doubt": "Our DFT code warned of this quasiparticle, or it mixes several of r²SCAN's orbitals.", "G₀W₀'s_level_above_its_valence_band_eV": 0.47, "as_percent_of_its_gap": 30, "steps": [{"from_charge": -1, "to_charge": 0, "G₀W₀'s_level_with_the_atoms_held_eV": 0.42, "r²SCAN+rVV10's_relaxation_energy_eV": 0.05, "change_in_a_larger_supercell_eV": -0.01}]}, "(−1/−2)": {"r²SCAN+rVV10's_level_as_percent_of_HSE06's_gap": 63, "G₀W₀'s_level_above_its_valence_band_eV": 0.96, "as_percent_of_its_gap": 61, "steps": [{"from_charge": -1, "to_charge": -2, "G₀W₀'s_level_with_the_atoms_held_eV": 1.04, "r²SCAN+rVV10's_relaxation_energy_eV": 0.03, "change_in_a_larger_supercell_eV": -0.05}]}, "(−2/−3)": {"r²SCAN+rVV10's_level_as_percent_of_HSE06's_gap": 93, "doubt": "Our DFT code warned of this quasiparticle, or it mixes several of r²SCAN's orbitals.", "G₀W₀'s_level_above_its_valence_band_eV": 1.69, "as_percent_of_its_gap": 107, "steps": [{"from_charge": -3, "to_charge": -2, "G₀W₀'s_level_with_the_atoms_held_eV": 1.77, "r²SCAN+rVV10's_relaxation_energy_eV": 0.04, "change_in_a_larger_supercell_eV": -0.12}]}}}}, "HSE06": {"method": {"name": "HSE06 supercell at one k-point, with the atoms relaxed from where r²SCAN+rVV10 left them after a search in PBEsol, and corrected for its size, with r²SCAN+rVV10's changes of energy in a larger supercell of 114 atoms at four k-points", "program": "Our DFT code, after the semilocal runs in VASP 6.6.1, with our own scripts for the search, the relaxations and the size correction", "known_error": "As it's run here, 22 levels of single acceptors were 0.12 eV from measured ones on average, or 29% of their mean depth. It gave no value for 2 more, which may be the harder ones. The tests of the method as it's run here weren't blind: the calculation, and our rules for which values count, were refined after results on those cases had been seen, though nothing was fitted to them."}, "values": {"host_band_gap_eV": 1.59, "stable_charges": [0, -1, -2, -3], "transition_levels": [{"charges": "0/-1", "above_valence_band_eV": 0.32, "below_conduction_band_eV": 1.27}, {"charges": "-1/-2", "above_valence_band_eV": 0.87, "below_conduction_band_eV": 0.72}, {"charges": "-2/-3", "above_valence_band_eV": 1.36, "below_conduction_band_eV": 0.23}], "capture_of_a_carrier": {"check_of_the_relaxation_energy": {"method": "r²SCAN+rVV10 in VASP, on its own structures, corrected for each cell's size", "in_the_first_supercell_at_one_k_point_eV": 0.05, "in_114_atoms_with_four_k_points_eV": 0.02}, "charge_before": 0, "captures": "electron", "zero_phonon_line_eV": 1.27, "relaxation_energy_eV": 0.06, "mean_phonon_energy_meV": null, "huang_rhys_factor": null, "classical_barrier_to_nonradiative_capture_eV": null, "emission_peak_if_radiative_eV": 1.21, "emission_width_at_300_K_eV": 0.13}}}, "DD-RSH-CAM": {"method": {"name": "DD-RSH-CAM supercell at one k-point, with the atoms relaxed from where r²SCAN+rVV10 left them after a search in PBEsol, and corrected for its size, with r²SCAN+rVV10's changes of energy in a larger supercell of 114 atoms at four k-points", "program": "Our DFT code, after the semilocal runs in VASP 6.6.1, with our own scripts for the search, the relaxations and the size correction", "known_error": "As it's run here, 20 levels of single acceptors were 0.53 eV from measured ones on average, or 122% of their mean depth, and mostly too deep. We count that as a miss. It gave no value for 4 more, which may be the harder ones. The tests of the method as it's run here weren't blind: the calculation, and our rules for which values count, were refined after results on those cases had been seen, though nothing was fitted to them."}, "values": {"host_band_gap_eV": 1.62, "stable_charges": [0, -1, -2, -3], "transition_levels": [{"charges": "0/-1", "above_valence_band_eV": 0.36, "below_conduction_band_eV": 1.26}, {"charges": "-1/-2", "above_valence_band_eV": 0.92, "below_conduction_band_eV": 0.7}, {"charges": "-2/-3", "above_valence_band_eV": 1.41, "below_conduction_band_eV": 0.21}], "capture_of_a_carrier": {"check_of_the_relaxation_energy": {"method": "r²SCAN+rVV10 in VASP, on its own structures, corrected for each cell's size", "in_the_first_supercell_at_one_k_point_eV": 0.05, "in_114_atoms_with_four_k_points_eV": 0.02}, "charge_before": 0, "captures": "electron", "zero_phonon_line_eV": 1.26, "relaxation_energy_eV": 0.06, "mean_phonon_energy_meV": null, "huang_rhys_factor": null, "classical_barrier_to_nonradiative_capture_eV": null, "emission_peak_if_radiative_eV": 1.2, "emission_width_at_300_K_eV": 0.13}}}}, "agreement": "The functionals r²SCAN+rVV10, HSE06 and DD-RSH-CAM agree that this defect can turn negative (an acceptor level), and that it is stable at a charge of 0, −1, −2 and −3. A level counts here however deep it is, and needn't dope the crystal. Of the levels that can be compared, (−1/−2) differs most: r²SCAN+rVV10, HSE06 and DD-RSH-CAM put it 63%, 55% and 57% of the way up their gaps, and differ by 8% of the gap. These results aren't independent: the hybrids start from r²SCAN+rVV10's structures and spins, or from each other's, and try no other charge, and r²SCAN+rVV10 takes HSE06's band edges.", "formation_energy_from_the_elements_in_mid_gap": {"about": "The guest comes from its element at 0 K, and any atom that it replaces returns to its own, so no compound limits their chemical potentials. The Fermi level is in the middle of HSE06's gap, and each method has its own lowest charge there. The elements have r²SCAN's structures and magnetic orders in each method, but for weak moments and moves worth under 0.05 eV, and any change that r²SCAN found in a larger supercell is added in each. Unless it's noted otherwise, the r²SCAN and rev-vdW-DF2 values are VASP's, shifted by our DFT code's difference from it on single points in r²SCAN. The HSE06 value comes from the same code and supercells as its levels, with no dispersion forces. The rev-vdW-DF2 value comes from single points in VASP on r²SCAN's structures and spins, at each charge within 0.5 eV of the lowest in r²SCAN. HSE06's and rev-vdW-DF2's formation energies haven't been checked against measurements. HSE06's value rests on elemental W, and a hybrid is poorly suited to a metal with partly filled d bands.", "r²SCAN+rVV10": {"program": "VASP, shifted towards our DFT code", "charge": -1, "energy_eV": 4.64}, "HSE06": {"program": "our DFT code", "charge": -1, "energy_eV": 4.99, "by_charge_with_fermi_level_at_valence_band_top_eV": {"0": 5.47, "−1": 5.78, "−2": 6.65, "−3": 8.01}}, "rev-vdW-DF2": {"program": "VASP, shifted towards our DFT code", "charge": -1, "energy_eV": 4.74}, "agreement": {"on_the_sign": "they agree", "spread_eV": 0.35, "spread_as_percent_of_the_mean_size": 7}}, "explaining_quantities": {"about": "These are for the first supercell, and the charges that came out stable, except those whose energy is only an estimate. Each functional relaxes from the last one's structure, and stops once it's predicted to gain under 8 meV more (16 in r²SCAN, after its first step), so distances may be a few hundredths of an Å off its own minimum, or still the last one's. One k-point can split bonds that should be equal, by as much as 6% for a soft centre in a narrow gap, and so a splitting of that size doesn't show a real distortion. A guest's move off its site may be false too. Orbitals are Kohn–Sham ones at the supercell's one k-point, which misses the band edges, and count from that functional's own valence-band top with no correction for the cell's charge, so they aren't transition levels. The nearest atoms needn't all be bonded.", "host_band_edges_on_r²SCAN+rVV10's_structure_with_the_mean_potentials_aligned": {"r²SCAN+rVV10": {"valence_band_top_eV": 0.0, "conduction_band_bottom_eV": 1.15}, "HSE06": {"valence_band_top_eV": -0.25, "conduction_band_bottom_eV": 1.33}}, "host_static_permittivity_in_r²SCAN_principal_values": [5.4, 13.3, 13.3], "r²SCAN+rVV10": {"moments_and_shares": "within VASP's atomic spheres", "nearest_atoms_of_the_replaced_atom_Å": {"S": [2.4, 2.4, 2.41, 2.41, 2.41, 2.41]}, "by_charge": {"0": {"nearest_atoms_Å": {"S": [2.55, 2.55, 2.55, 2.56, 2.56, 2.56]}, "guest_off_its_site_Å": 0.06, "largest_move_of_a_host_atom_Å": 0.19, "the_cell's_moment_μB": 1, "moment_on_the_guest_μB": 0.01, "highest_filled_orbital": {"eV": -0.32, "percent_on_the_guest": 2}, "lowest_empty_orbital": {"eV": 0.06, "percent_on_the_guest": 2}}, "-1": {"is_settled": false, "nearest_atoms_Å": {"S": [2.54, 2.54, 2.54, 2.54, 2.57, 2.57]}, "guest_off_its_site_Å": 0.04, "largest_move_of_a_host_atom_Å": 0.17, "the_cell's_moment_μB": 0, "highest_filled_orbital": {"eV": 0.21, "percent_on_the_guest": 2}, "lowest_empty_orbital": {"eV": 0.62, "percent_on_the_guest": 2}}, "-2": {"nearest_atoms_Å": {"S": [2.53, 2.54, 2.54, 2.54, 2.56, 2.56]}, "guest_off_its_site_Å": 0.05, "largest_move_of_a_host_atom_Å": 0.16, "the_cell's_moment_μB": 1, "moment_on_the_guest_μB": 0.01, "highest_filled_orbital": {"eV": 0.79, "percent_on_the_guest": 2}, "lowest_empty_orbital": {"eV": 1.05, "percent_on_the_guest": 2}}, "-3": {"nearest_atoms_Å": {"S": [2.53, 2.53, 2.54, 2.54, 2.54, 2.54]}, "guest_off_its_site_Å": 0.04, "largest_move_of_a_host_atom_Å": 0.17, "the_cell's_moment_μB": 0, "highest_filled_orbital": {"eV": 1.08, "percent_on_the_guest": 2}, "lowest_empty_orbital": {"eV": 1.45, "percent_on_the_guest": 0}}}}, "HSE06": {"moments_and_shares": "Hirshfeld's and Voronoi's, in our DFT code", "nearest_atoms_of_the_replaced_atom_Å": {"S": [2.39, 2.39, 2.4, 2.4, 2.4, 2.4]}, "by_charge": {"0": {"nearest_atoms_Å": {"S": [2.54, 2.54, 2.55, 2.55, 2.55, 2.55]}, "guest_off_its_site_Å": 0.05, "largest_move_of_a_host_atom_Å": 0.19, "the_cell's_moment_μB": 1, "moment_on_the_guest_μB": 0.04, "highest_filled_orbital": {"eV": -0.4, "percent_on_the_guest": 3}, "lowest_empty_orbital": {"eV": 0.43, "percent_on_the_guest": 4}}, "-1": {"nearest_atoms_Å": {"S": [2.53, 2.53, 2.53, 2.53, 2.56, 2.56]}, "guest_off_its_site_Å": 0.05, "largest_move_of_a_host_atom_Å": 0.17, "the_cell's_moment_μB": 0, "highest_filled_orbital": {"eV": 0.17, "percent_on_the_guest": 3}, "lowest_empty_orbital": {"eV": 0.99, "percent_on_the_guest": 3}}, "-2": {"nearest_atoms_Å": {"S": [2.52, 2.52, 2.53, 2.53, 2.55, 2.55]}, "guest_off_its_site_Å": 0.05, "largest_move_of_a_host_atom_Å": 0.16, "the_cell's_moment_μB": 1, "moment_on_the_guest_μB": 0.03, "highest_filled_orbital": {"eV": 0.82, "percent_on_the_guest": 3}, "lowest_empty_orbital": {"eV": 1.5, "percent_on_the_guest": 3}}, "-3": {"nearest_atoms_Å": {"S": [2.52, 2.53, 2.53, 2.53, 2.53, 2.53]}, "guest_off_its_site_Å": 0.04, "largest_move_of_a_host_atom_Å": 0.17, "the_cell's_moment_μB": 0, "highest_filled_orbital": {"eV": 1.22, "percent_on_the_guest": 3}, "lowest_empty_orbital": {"eV": 1.79, "percent_on_the_guest": 0}}}}, "DD-RSH-CAM": {"moments_and_shares": "Hirshfeld's and Voronoi's, in our DFT code", "nearest_atoms_of_the_replaced_atom_Å": {"S": [2.39, 2.39, 2.4, 2.4, 2.4, 2.4]}, "by_charge": {"0": {"nearest_atoms_Å": {"S": [2.55, 2.55, 2.55, 2.55, 2.55, 2.56]}, "guest_off_its_site_Å": 0.05, "largest_move_of_a_host_atom_Å": 0.2, "the_cell's_moment_μB": 1, "moment_on_the_guest_μB": 0.04, "highest_filled_orbital": {"eV": -0.37, "percent_on_the_guest": 3}, "lowest_empty_orbital": {"eV": 0.48, "percent_on_the_guest": 4}}, "-1": {"nearest_atoms_Å": {"S": [2.53, 2.53, 2.54, 2.54, 2.57, 2.57]}, "guest_off_its_site_Å": 0.05, "largest_move_of_a_host_atom_Å": 0.18, "the_cell's_moment_μB": 0, "highest_filled_orbital": {"eV": 0.19, "percent_on_the_guest": 3}, "lowest_empty_orbital": {"eV": 1.05, "percent_on_the_guest": 3}}, "-2": {"no_atom_moved_in_this_functional": true, "nearest_atoms_Å": {"S": [2.52, 2.53, 2.53, 2.53, 2.55, 2.55]}, "guest_off_its_site_Å": 0.05, "largest_move_of_a_host_atom_Å": 0.16, "the_cell's_moment_μB": 1, "moment_on_the_guest_μB": 0.03, "highest_filled_orbital": {"eV": 0.82, "percent_on_the_guest": 3}, "lowest_empty_orbital": {"eV": 1.53, "percent_on_the_guest": 3}}, "-3": {"no_atom_moved_in_this_functional": true, "nearest_atoms_Å": {"S": [2.52, 2.53, 2.53, 2.53, 2.54, 2.54]}, "guest_off_its_site_Å": 0.04, "largest_move_of_a_host_atom_Å": 0.17, "the_cell's_moment_μB": 0, "highest_filled_orbital": {"eV": 1.18, "percent_on_the_guest": 3}, "lowest_empty_orbital": {"eV": 1.87, "percent_on_the_guest": 0}}}}}, "structure": {"host": {"relaxed_in": "r²SCAN+rVV10", "relaxed_by": "our DFT code", "cell": {"a": 3.17, "c": 12.494}, "sites": [["W", "2c", "1/3", "2/3", 0.25], ["S", "4f", "1/3", "2/3", 0.6249]], "starting_structure": "a measured one from the Crystallography Open Database"}, "defect_in_r²SCAN+rVV10": {"supercell_vectors_Å": [[9.511, 0.0, 0.0], [4.756, 8.237, 0.0], [0.0, 0.0, 12.494]], "the_16_nearest_atoms_from_the_guest_by_charge_Å": {"0": [["S", 1.68, -1.06, 1.59], ["S", -0.07, 1.99, 1.59], ["S", -0.07, 1.98, -1.62], ["S", -1.74, -1.01, 1.58], ["S", 1.68, -1.06, -1.62], ["S", -1.73, -1.01, -1.59], ["W", 1.54, 2.8, -0.01], ["W", 3.19, -0.07, -0.01], ["W", -3.29, -0.05, -0.01], ["W", -1.67, 2.84, -0.01], ["W", -1.68, -2.84, -0.01], ["W", 1.62, -2.87, -0.02], ["S", 3.11, 1.79, 1.53], ["S", 3.11, 1.79, -1.55], ["S", -3.2, 1.8, 1.53], ["S", -3.2, 1.79, -1.56]], "-1, not settled": [["S", -0.05, 1.97, 1.6], ["S", -0.05, 1.97, -1.6], ["S", 1.68, -1.04, 1.6], ["S", 1.68, -1.04, -1.6], ["S", -1.74, -1.02, 1.59], ["S", -1.74, -1.02, -1.59], ["W", 3.19, -0.02, 0.0], ["W", 1.58, 2.78, 0.0], ["W", -1.63, 2.82, 0.0], ["W", -3.27, -0.04, 0.0], ["W", 1.64, -2.84, 0.0], ["W", -1.67, -2.84, 0.0], ["S", 3.15, 1.81, 1.55], ["S", 3.15, 1.81, -1.55], ["S", -3.19, 1.81, 1.55], ["S", -3.18, 1.81, -1.55]], "-2": [["S", -0.05, 1.96, 1.6], ["S", 1.67, -1.04, 1.6], ["S", -0.05, 1.95, -1.62], ["S", 1.67, -1.03, -1.61], ["S", -1.73, -1.01, 1.59], ["S", -1.73, -1.01, -1.6], ["W", 1.57, 2.78, -0.01], ["W", 3.2, -0.04, -0.01], ["W", -1.64, 2.8, -0.01], ["W", 1.61, -2.84, -0.01], ["W", -3.29, -0.04, -0.01], ["W", -1.67, -2.84, -0.01], ["S", 3.13, 1.81, 1.54], ["S", 3.13, 1.81, -1.56], ["S", -3.2, 1.81, 1.54], ["S", -0.03, -3.68, 1.54]], "-3": [["S", -0.03, 1.96, 1.6], ["S", 1.68, -1.0, -1.61], ["S", 1.69, -1.01, 1.6], ["S", -1.71, -0.99, 1.6], ["S", -1.7, -0.98, -1.61], ["S", -0.03, 1.96, -1.62], ["W", 1.58, 2.82, -0.01], ["W", 3.24, -0.05, -0.01], ["W", -1.63, 2.8, -0.01], ["W", 1.61, -2.81, -0.01], ["W", -1.65, -2.83, -0.01], ["W", -3.28, -0.02, -0.01], ["S", 3.14, 1.81, 1.53], ["S", 3.14, 1.81, -1.56], ["S", -3.19, 1.83, 1.54], ["S", -0.01, -3.68, 1.54]]}}}, "notes": {"on all the methods": ["Charges from +1 to −3 were calculated, in a supercell of 54 atoms whose images lie 9.5 Å apart. There, at one mean-value k-point, away from Γ, VASP relaxed 41 defect structures with PBEsol, and then, with r²SCAN+rVV10, the best at each charge that the defect held. A relaxation stops, often at its first step in the second functional, once it is predicted to gain under 4 meV more in the first or 8 meV in the second (16 after its first step), and that gain is counted. One that runs out of steps may have up to 50 meV left. The size correction (after Kumagai and Oba) uses a static permittivity of 5.4 to 13.3 by axis. That correction takes the crystal as uniform, and served for the search's comparisons of sites, structures and spins in PBEsol and r²SCAN+rVV10, and for relaxation energies. For the formation energies and levels it was then replaced, in each functional and supercell, by a like correction for a Gaussian charge in a stack of dielectric slabs, one for each layer, with 0.8 Å of vacuum between them and the same overall permittivities. That includes a dipole across the nearest gap between layers, whose size was matched to the far atoms' potentials. None of the tests against measurements used the slabs. Of the structures in PBEsol, 20 began from random distortions, at charges of +1, 0, −1, −2 and −3. Where PBEsol left other forms near the best there, the lowest few were relaxed in r²SCAN+rVV10 too. That stage found no clearly lower state that is counted.", "Only the nearest neighbours are listed, so longer bonds may be left out.", "Every value leaves out spin–orbit coupling, which in r²SCAN+rVV10 narrows the host's gap by 0.05 eV (4%).", "The host was relaxed with its symmetry kept. On a coarser k-mesh that both codes took, VASP's gap with the supercell's PAW files differs from our DFT code's in HSE06 by +0.033 eV (+2.1%), and in DD-RSH-CAM by +0.042 eV (+2.6%). The conduction-band bottom is set by our DFT code's gap, so depths below it from VASP's cells would change by as much against VASP's own.", "DD-RSH-CAM's share of exact exchange comes from the electronic permittivity in r²SCAN, and wasn't made self-consistent. Fitted to the screening in the random-phase approximation on r²SCAN's bands, its inverse range is 1.40 Å⁻¹.", "The search can still miss a lower structure. In 91 settled defects of a random sample, twelve further random starting structures at each charge that they held lowered the least energy at some Fermi level by over 0.1 eV in 11, in r²SCAN's first supercell. The median of those falls was 0.4 eV (17% of the gap), and the largest 1.9 eV. Counting unstable charges too, 27 of 424 states fell by over 0.1 eV. This record's values include no such further random structures.", "To scale any error here, 0.1 eV is 6.3% of this crystal's gap in HSE06. The tests and other runs of ours that the methods' notes cite mostly used earlier builds of the programs."], "on r²SCAN+rVV10": ["Aligned by the mean electrostatic potential, HSE06's valence-band top lies 0.25 eV below r²SCAN+rVV10's, and its conduction-band bottom 0.19 eV above r²SCAN+rVV10's, whose gap is 1.15 eV with the supercell's settings. Unless it is said below, a deep level stays put while those edges move, so its depth changes by that edge's shift.", "With r²SCAN+rVV10, VASP also relaxed the states that are stable or nearly so in a larger supercell, of 114 atoms whose images lie 13.8 Å apart, and corrected them likewise. That changed their energies by +0.03 eV at +1, −0.08 eV at 0, −0.08 eV at −1, −0.14 eV at −2 and −0.26 eV at −3. In that cell they and the perfect crystal were last relaxed with four k-points in place of one, which by itself changed their energies by up to 0.03 eV. But at +1 the run with four can't be used, as it didn't finish, moved the far atoms too or brought one of the defect's levels into a band. So the energy there is less sure, and takes that change from the nearest charge that has its own. The results include those changes, while the structures and the relaxation that follows a capture are the first cell's. Any other charge takes the change of the nearest one that was repeated. Counting from the valence-band top, the first cell alone gave (0/−1) at 0.43 eV; (−1/−2) at 1.04 eV. A still larger cell might move (−2/−3) by up to as much again, either way.", "No positive state was found to be stable in the gap (though the crossing (+1/0) lies only 0.22 eV inside the valence band).", "At a charge of −1, it has 6 S at 2.54 to 2.57 Å, where W had 6 S at 2.41 Å. At a charge of 0, with one unpaired electron and 70% of the atoms' spin on three W, it has 6 S at 2.55 Å, where W had 6 S at 2.41 Å. At a charge of −2, with one unpaired electron and 72% of the atoms' spin on four W, it has 6 S at 2.53 to 2.56 Å, where W had 6 S at 2.41 Å. At a charge of −3, it has 6 S at 2.54 Å, where W had 6 S at 2.41 Å.", "At a charge of 0 the defect can capture an electron from the conduction-band bottom, which frees 1.16 eV. The atoms then move, by 1.2 amu^½ Å in mass-weighted distance, and give 0.05 eV to phonons, so the emission peaks at 1.10 eV. They relax too little within the cell for the phonons' energy to be told from noise, but by a classical estimate the band is 0.12 eV wide at half its height at 300 K. As it came, that energy is 29 meV, for a Huang–Rhys factor of 1.9, which is only for information. The two states' parabolas cross 5.6 eV up, which is the classical barrier to capture without light. Any error in HSE06's gap passes into these energies. With so little relaxation the barrier can't be told from noise either. In our tests of an earlier version of this method in GaN, emission peaks were 0.15 to 0.9 eV too low, or 4 to 26% of its gap.", "Each layer's mean position in its plane was held, since in a supercell one defect can make whole layers slide, as it couldn't in a large crystal. The spin isn't settled, since in the first supercell, with two unpaired electrons the charge of −1 lies only about 0.08 eV higher than with none. That near the conduction-band bottom, and at so high a charge, (−2/−3) may not lie in the gap at all, given the error of the correction for the cell's size.", "The level (−2/−3) lies inside r²SCAN's own conduction band, and would leave the gap if it moved with that edge to HSE06's.", "The chemical potentials rest on energies at 0 K in r²SCAN+rVV10, by our DFT code, of the elements, the host and any competing phases, each relaxed within its symmetry and searched for lower magnetic states in small cells. Those phases were picked from lists of known and predicted crystals by earlier calculations and learned potentials' estimates, so one may have been missed. Unmeasured cells that seem to be only the host with a little of the guest weren't counted."], "on HSE06": ["Our DFT code then relaxed the perfect cell and seven of the defect's structures in HSE06, on the same lattice but without dispersion forces. The perfect cell's atoms moved by up to 0.01 Å, which gained 0.04 eV, and the defect's structures were given the same moves beforehand. The valence-band top and the gap of 1.59 eV are HSE06's by our DFT code for the crystal's own cell, whose atoms were relaxed likewise, but on a k-mesh and with its symmetry kept. That widened the gap by 0.01 eV.", "At each structure's end our DFT code searched for a lower electronic state, with the net spin free. The atoms were held in that search, so it can miss a state that is lower only once they have moved. For the states that count it found none more than 0.03 eV lower.", "With r²SCAN+rVV10, VASP also relaxed the states that are stable or nearly so in a larger supercell, of 114 atoms whose images lie 13.8 Å apart, and corrected them likewise. That changed their energies by +0.03 eV at +1, −0.08 eV at 0, −0.08 eV at −1, −0.14 eV at −2 and −0.26 eV at −3. In that cell they and the perfect crystal were last relaxed with four k-points in place of one, which by itself changed their energies by up to 0.03 eV. But at +1 the run with four can't be used, as it didn't finish, moved the far atoms too or brought one of the defect's levels into a band. So the energy there is less sure, and takes that change from the nearest charge that has its own. HSE06 wasn't run in that cell, and its energies at those charges are given the same changes. A still larger cell might move a level by up to as much again, either way. Any other charge takes the change of the nearest one that was repeated.", "As the Fermi level rises through the gap, the defect's charge goes from 0 to −1, then −2, then −3. (0/−1) lies 0.32 eV above the valence-band top and 1.27 eV below the conduction-band bottom. (−1/−2) lies 0.87 eV above the valence-band top and 0.72 eV below the conduction-band bottom. (−2/−3) lies 1.36 eV above the valence-band top and 0.23 eV below the conduction-band bottom. No positive state was found to be stable in the gap (though the crossing (+1/0) lies only 0.34 eV inside the valence band).", "Counting from the valence-band top, the study from r²SCAN+rVV10's energies, in HSE06's gap of 1.58 eV on r²SCAN's structure, has (0/−1) at 0.42 eV; (−1/−2) at 0.99 eV; (−2/−3) at 1.46 eV.", "At a charge of −1, it has 6 S at 2.53 to 2.56 Å, where W had 6 S at 2.40 Å. At a charge of 0, with one unpaired electron and 70% of the atoms' spin on five W, it has 6 S at 2.55 Å, where W had 6 S at 2.40 Å. At a charge of −2, with one unpaired electron and 61% of the atoms' spin on four W, it has 6 S at 2.52 to 2.55 Å, where W had 6 S at 2.40 Å. At a charge of −3, it has 6 S at 2.53 Å, where W had 6 S at 2.40 Å.", "The defect's own relaxation in HSE06 gained 0.02 eV at +1, 0.00 eV at 0, 0.01 eV at −1, 0.01 eV at −2 and 0.01 eV at −3.", "At a charge of 0 the defect can capture an electron from the conduction-band bottom, which frees 1.27 eV. The atoms then move, by 1.2 amu^½ Å in mass-weighted distance, and give 0.06 eV to phonons, so the emission peaks at 1.21 eV. They relax too little within the cell for the phonons' energy to be told from noise, but by a classical estimate the band is 0.13 eV wide at half its height at 300 K. As it came, that energy is 29 meV, for a Huang–Rhys factor of 2.2, which is only for information. The two states' parabolas cross 5.9 eV up, which is the classical barrier to capture without light. Any error in HSE06's gap passes into these energies. With so little relaxation the barrier can't be told from noise either. This hybrid's light, as it's calculated here, wasn't checked against measurement.", "Each layer's mean position in its plane was held, since in a supercell one defect can make whole layers slide, as it couldn't in a large crystal. That near the conduction-band bottom, and at so high a charge, (−2/−3) may not lie in the gap at all, given the error of the correction for the cell's size."], "on DD-RSH-CAM": ["Our DFT code then relaxed the perfect cell and seven of the defect's structures in DD-RSH-CAM, on the same lattice but without dispersion forces. The perfect cell's atoms moved by up to 0.01 Å, which gained 0.03 eV, and the defect's structures were given the same moves beforehand. The valence-band top and the gap of 1.62 eV are DD-RSH-CAM's by our DFT code for the crystal's own cell, whose atoms were relaxed likewise, but on a k-mesh and with its symmetry kept. That widened the gap by 0.01 eV. DD-RSH-CAM's share of exact exchange falls from 100% at short range to 9% at long range, which is the inverse of the crystal's electronic permittivity, and is half way between at 0.3 Å. Where a band edge is made of d levels whose shell isn't full, DD-RSH-CAM's gap can be far too wide: by 1 to 3 eV in the monoxides from MnO to NiO (Liu et al., 2020, J. Phys.: Condens. Matter 32, 015502). In our tests it is 0.7 eV too wide in TiO₂, whose shell is empty, and in LiCoO₂, whose cobalt has no moment, it is 6.5 eV where HSE06 gives 4.2.", "At each structure's end our DFT code searched for a lower electronic state, with the net spin free. The atoms were held in that search, so it can miss a state that is lower only once they have moved. For the states that count it found none more than 0.03 eV lower.", "With r²SCAN+rVV10, VASP also relaxed the states that are stable or nearly so in a larger supercell, of 114 atoms whose images lie 13.8 Å apart, and corrected them likewise. That changed their energies by +0.03 eV at +1, −0.08 eV at 0, −0.08 eV at −1, −0.14 eV at −2 and −0.26 eV at −3. In that cell they and the perfect crystal were last relaxed with four k-points in place of one, which by itself changed their energies by up to 0.03 eV. But at +1 the run with four can't be used, as it didn't finish, moved the far atoms too or brought one of the defect's levels into a band. So the energy there is less sure, and takes that change from the nearest charge that has its own. DD-RSH-CAM wasn't run in that cell, and its energies at those charges are given the same changes. A still larger cell might move a level by up to as much again, either way. Any other charge takes the change of the nearest one that was repeated.", "As the Fermi level rises through the gap, the defect's charge goes from 0 to −1, then −2, then −3. (0/−1) lies 0.36 eV above the valence-band top and 1.26 eV below the conduction-band bottom. (−1/−2) lies 0.92 eV above the valence-band top and 0.70 eV below the conduction-band bottom. (−2/−3) lies 1.41 eV above the valence-band top and 0.21 eV below the conduction-band bottom. No positive state was found to be stable in the gap (though the crossing (+1/0) lies only 0.29 eV inside the valence band).", "Counting from the valence-band top, the study from r²SCAN+rVV10's energies, in HSE06's gap of 1.6 eV, has (0/−1) at 0.42 eV; (−1/−2) at 0.99 eV; (−2/−3) at 1.46 eV. That puts (0/−1) 1.16 eV, (−1/−2) 0.59 eV and (−2/−3) 0.12 eV below HSE06's conduction-band bottom.", "At a charge of −1, it has 6 S at 2.53 to 2.57 Å, where W had 6 S at 2.40 Å. At a charge of 0, with one unpaired electron and 55% of the atoms' spin on three W, it has 6 S at 2.55 Å, where W had 6 S at 2.40 Å. At a charge of −2, with one unpaired electron and 60% of the atoms' spin on four W, it has 6 S at 2.52 to 2.55 Å, where W had 6 S at 2.40 Å. At a charge of −3, it has 6 S at 2.53 Å, where W had 6 S at 2.40 Å.", "The defect's own relaxation in DD-RSH-CAM gained 0.01 eV at +1, 0.00 eV at 0, 0.00 eV at −1, 0.00 eV at −2 and 0.00 eV at −3.", "At a charge of 0 the defect can capture an electron from the conduction-band bottom, which frees 1.26 eV. The atoms then move, by 1.2 amu^½ Å in mass-weighted distance, and give 0.06 eV to phonons, so the emission peaks at 1.20 eV. They relax too little within the cell for the phonons' energy to be told from noise, but by a classical estimate the band is 0.13 eV wide at half its height at 300 K. As it came, that energy is 30 meV, for a Huang–Rhys factor of 2.0, which is only for information. The two states' parabolas cross 6.0 eV up, which is the classical barrier to capture without light. Any error in DD-RSH-CAM's gap passes into these energies. With so little relaxation the barrier can't be told from noise either. This hybrid's light, as it's calculated here, wasn't checked against measurement.", "Each layer's mean position in its plane was held, since in a supercell one defect can make whole layers slide, as it couldn't in a large crystal. That near the conduction-band bottom, and at so high a charge, (−2/−3) may not lie in the gap at all, given the error of the correction for the cell's size."]}, "run_times": ["HSE06 single point, with a search for lower states, in our DFT code (54 atoms): 169 s on 8 vCPUs (AMD EPYC).", "HSE06 relaxation, with a search for lower states, in our DFT code (54 atoms): 97 s on 8 vCPUs (AMD EPYC).", "HSE06 band edges of the host in our DFT code (6 atoms): 5 s on 16 vCPUs (AMD EPYC).", "HSE06 relaxation of the host's own cell in our DFT code (6 atoms): 15 s on 8 vCPUs (AMD EPYC).", "HSE06 band edges of the host in our DFT code (6 atoms): 19 s on 8 vCPUs (AMD EPYC).", "HSE06 relaxation, with a search for lower states, in our DFT code, 7 runs (54 atoms): 17 to 43 s each on one H200.", "DD-RSH-CAM single point, with a search for lower states, in our DFT code (54 atoms): 373 s on 8 vCPUs (AMD EPYC).", "DD-RSH-CAM relaxation, with a search for lower states, in our DFT code (54 atoms): 121 s on 8 vCPUs (AMD EPYC).", "DD-RSH-CAM band edges of the host in our DFT code (6 atoms): 8 s on 16 vCPUs (AMD EPYC).", "DD-RSH-CAM relaxation of the host's own cell in our DFT code (6 atoms): 13 s on 8 vCPUs (AMD EPYC).", "DD-RSH-CAM band edges of the host in our DFT code (6 atoms): 12 s on 8 vCPUs (AMD EPYC).", "DD-RSH-CAM relaxation, with a search for lower states, in our DFT code, 7 runs (54 atoms): 26 to 66 s each on one H200.", "HSE06 single point, with a search for lower states, in our DFT code (54 atoms): 11 s on one H200.", "DD-RSH-CAM single point, with a search for lower states, in our DFT code (54 atoms): 14 s on one H200.", "HSE06 single point of a reference in our DFT code, 2 runs (1 atoms): 14 to 15 s each on 8 vCPUs (AMD EPYC).", "r²SCAN+rVV10 single point, with a search for lower states, in our DFT code, 5 runs (54 atoms): 29 to 273 s each on 8 vCPUs (AMD EPYC, Intel Xeon).", "r²SCAN+rVV10 single point of a reference in our DFT code, 2 runs (1 atoms): 3 to 4 s each on 8 vCPUs (AMD EPYC).", "G₀W₀ of the host in our DFT code (6 atoms): 31 s on 16 vCPUs (Intel Xeon).", "G₀W₀ of a doped supercell in our DFT code, 2 runs (54 atoms): 60 to 160 s each on 16 vCPUs (AMD EPYC, Intel Xeon)."]}